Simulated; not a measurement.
{"formula": "SrAuO2", "space_group": "Pmma", "property": "lattice thermal conductivity", "of": {"temperature_K": 300}, "method": {"name": "harmonic phonons by finite displacements in r²SCAN", "program": "Our DFT code for the forces and phonopy 4.13 for the interpolation, with our own scripts for the force constants and sums", "known_error": "In our tests of r²SCAN, 11 of 136 crystals with a measured structure had an imaginary mode, and in 7 crystals whose lowest mode was at 20i to 73i cm⁻¹, VASP's lay within 9 cm⁻¹ of it."}, "notes": ["The electrons are smeared by 0.15 eV, which weakens any anomaly that comes from the Fermi surface.", "In a metal an imaginary mode can depend on the functional: in our test on a compound without moments, one of about 70i cm⁻¹ in r²SCAN was a real 75 in PBEsol.", "The k-points can move a metal's low modes far: in our tests a denser mesh raised one by half in one metal, and made a large imaginary one real in another.", "Wavevectors q are in the reciprocal axes of the conventional cell.", "The values leave out spin–orbit coupling."], "caution": "Some of these results are doubtful; see the notes after them.", "values": {"conductivity_W_per_m_K": null}, "structure": {"cell": {"a": 7.323, "b": 4.629, "c": 3.66}, "sites": [["Sr", "2e", 0.25, 0, 0.492], ["Au", "2b", 0, 0.5, 0], ["O", "2a", 0, 0, 0], ["O", "2f", 0.25, 0.5, 0.7503]], "relaxed_in": "r²SCAN", "starting_structure": "a calculated one from the Alexandria database"}, "ground_state": {"method": "r²SCAN", "program": "our DFT code", "energy_above_hull_meV_per_atom": 130, "magnetic_order": "none"}, "notes_on_the_results": {"notes": ["No conductivity was calculated, since the Boltzmann equation needs every phonon to be real.", "The imaginary modes weren't calculated again with more k-points, although too few can make one where the bands are steep.", "There are imaginary modes at 4 of the 8 wavevectors that were calculated. The lowest calculated mode is 491i cm⁻¹ at q = (0, 1/2, 0). It has 100% of its kinetic energy on O, and moves the atoms mostly along b. O moves furthest. So the crystal, as calculated, would distort at 0 K.", "The remaining notes are on the crystal's structure and ground state.", "Another structure of this formula, one from the Materials Project in space group C2/m, lies 81 meV per atom below the crystal."]}, "run_times": {"this_property": ["Our DFT code, r²SCAN single point (8 atoms, 768 k-points): 26 s on 4 vCPUs (Intel Xeon).", "Our DFT code, r²SCAN single point, 40 runs: from 14 s (8 atoms, 768 k-points) to 1.7 min (16 atoms, 384 k-points) on 16 vCPUs, summing to 26 min.", "phonopy, phonon spectrum and thermal properties from given force constants (8 atoms): 3 s on 4 vCPUs (Intel Xeon).", "phonopy, phonon density of states from given force constants (8 atoms): 3 s on 4 vCPUs (Intel Xeon).", "Together these used 6.9 vCPU-hours."]}}